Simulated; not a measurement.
{"formula": "La2PdGa8", "space_group": "P4/mmm", "property": "plasma frequency and Fermi velocity", "method": {"name": "r²SCAN", "program": "The DFT code and BoltzTraP2 26.3.1", "known_error": "In our tests on 28 metals, its plasma frequencies missed the measured ones by 13% in the median and were mostly too high, most of all in the magnets Fe and FeSn, at 1.7 and 2.6 times the measured."}, "notes": ["BoltzTraP2 interpolated the bands from 3927 irreducible k-points. The sums over the Fermi surface are at 300 K, without spin–orbit coupling. The plasma frequency is Drude's, unscreened. All electrons are taken to have one mean free path λ, which isn't calculated. Correlations that make electrons heavier are left out."], "structure": {"cell": {"a": 4.438, "c": 11.509}, "sites": [["La", "2g", 0, 0, 0.3056], ["Pd", "1a", 0, 0, 0], ["Ga", "2e", 0, 0.5, 0.5], ["Ga", "2h", 0.5, 0.5, 0.2899], ["Ga", "4i", 0, 0.5, 0.1172]], "relaxed_in": "r²SCAN", "starting_structure": "a calculated one from the Open Quantum Materials Database"}, "values": {"plasma_frequency_eV": 4.58, "rms_fermi_velocity_1e5_m_per_s": 6.44, "resistivity_times_mean_free_path_1e-16_ohm_m2": 16.4, "lowest_plasma_frequency_eV": 3.16, "highest_plasma_frequency_eV": 5.15, "resistivity_times_mean_free_path_along_best_axis_1e-16_ohm_m2": 13.2, "resistivity_times_mean_free_path_along_worst_axis_1e-16_ohm_m2": 31.5}, "ground_state": {"method": "r²SCAN", "program": "dft", "energy_above_hull_meV_per_atom": 156, "magnetic_order": "none"}, "notes_on_the_results": {"notes": ["The plasma frequency is 5.15 eV in the ab plane and 3.16 along c, with a root mean square of 4.58. On their own k-mesh, these sums have 0.40 states per eV and atom at the Fermi level.", "The resistivity times λ is 13.2 × 10⁻¹⁶ Ω m² in the ab plane and 31.5 along c, with a harmonic mean of 16.4."]}, "run_times": {"this_property": ["r²SCAN single point with band energies (11 atoms, 196 k-points, bands at 45 k-points): 22 s on 4 vCPUs (Intel Xeon).", "r²SCAN single point with band energies, 11 runs (11 atoms, 196 k-points): from 9 s (bands at 105 k-points) to 1.9 min (bands at 1,964 k-points) on 16 vCPUs, summing to 7.0 min.", "BoltzTraP2, band interpolation and Boltzmann transport, 5 runs (11 atoms, 6 bands): from 5 s (45 irreducible k-points) to 19 s (1,440 irreducible k-points) on 4 vCPUs (AMD EPYC), summing to 46 s.", "BoltzTraP2, band interpolation and Boltzmann transport (11 atoms, 6 bands, 3,927 irreducible k-points): 73 s on 32 vCPUs (AMD EPYC).", "Together these used 2.6 vCPU-hours."]}}